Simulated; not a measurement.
{"title": "A matched pair for the selective deposition of Ru: Ru(tmm)(CO)₃, with aniline as the inhibitor, on Ru(0001) and on bare Al₂O₃", "precursor": "Ru(tmm)(CO)₃ [tricarbonyl(trimethylenemethane)ruthenium]", "inhibitor": "aniline", "co-reactant": "H₂ [hydrogen]", "series": ["Selective deposition: Ru(tmm)(CO)₃ [tricarbonyl(trimethylenemethane)ruthenium], after aniline, on two surfaces. The first is bare Ru(0001), and the second is each member in turn"], "method": "Plane-wave PAW DFT, on periodic slabs. Learned potentials quenched any glass and proposed the poses and paths, and r²SCAN+rVV10 refined the lowest, so it gives the structures, bond lengths and charges. The other functionals' energies are single points on those structures, with hybrids only where the slab has a gap. A lower pose or path may exist, and only a few sorts of first reaction were searched. On a layer those were up to three sorts at what is left of the surface, and one attack on the inhibitor.", "known_errors": "Such calculations failed our test of whether they predict a measured selectivity. A kinetic rule, which we fixed beforehand, turned their energies into a call of growth on one surface, on the other, or with no selectivity. It was right for 22 of 50 published cases (44%), where always saying “no selectivity” is right for 25. Of the 25 selective cases it got 6 and had 3 backwards, and it called 9 of the other 25 selective. Where all the functionals agreed it was right for 19 of 38. On 24 further cases it got 11, as does that same guess. This tests the slabs, the energies and that rule together, and says nothing of any one energy's accuracy. The simpler comparisons of rates that are given here weren't tested themselves, and neither they nor the methods' agreement should be read as a forecast of whether or where a film grows. Each surface is one small, ideal patch, which is taken to stay as it is. A rate is that of the most reactive site that was found, however scarce, so a face with few such sites can seem as reactive as one with many. Steps, grain boundaries, dirt, later reactions, the precursor's decomposition in the gas and the growth of nuclei are left out, so a ratio of first steps' rates isn't a film's selectivity. This method's transition states missed our check against measurements: r²SCAN+rVV10 put 18 of 19, mostly of small molecules on silicon and metals, lower against the gas than experiments do, and was off by 0.38 eV on average (76% of their mean size, or 3.7 decades in a rate at 250 °C), and rev-vdW-DF2 by 0.30 eV (59%). A second check judged r²SCAN+rVV10's mean errors by pass marks that we fixed beforehand. Its measurements are mostly of small molecules, and its desorptions mostly of weakly bound ones, near 200 K. The 55 free-energy barriers to desorption from metals were 22% off, mostly too high, which passes, but is no better than guessing one value for all (rev-vdW-DF2 was 30% off, mostly too low, and misses). Without Au and Ag r²SCAN+rVV10's error is 32%, which would miss. The 31 on bare oxides and graphite were 18% off, which passes (rev-vdW-DF2 was 29% off, and misses). The 20 prefactors of desorption were 1.5 decades off, mostly too high, which only just passes, but is no better than guessing one value for all. The 16 free-energy barriers to a first reaction on metals were 26% off, mostly too low, which misses (rev-vdW-DF2 was 26% off, mostly too low, and misses). The 14 free-energy barriers to a layer's decomposition on metals were 51% off, mostly too high, which misses, and is no better than guessing one value for all (rev-vdW-DF2 was 50% off, and misses). The worst was four times too high, in a perfect layer that left its fragments no free site, and 3 more layers gave no value. The 10 chances that a precursor reacts at a collision were 4.2 decades off, too high in 8, which misses, and is no better than guessing one value for all (rev-vdW-DF2 was 4.0 decades off, too high in 8, and misses). About half of those references are our estimates from the dose that saturates a face, whereas the calculation is for its best site. The 12 chances that H₂ or CH₄ reacts at a collision with a metal were 1.6 decades off, too high in 12, which passes (rev-vdW-DF2 was 1.0 decades off, too high in 10, and passes). The 43 full layers' densities were 27% off, which misses. On metals the outcome was right for 42 of 43 molecules that react on heating, and 18 of 27 that leave whole, which misses. Another 5 of its slowest cases hadn't ended. No rate was checked for a precursor of Mo, Ru or Hf, on a native oxide, or for any precursor on a layer. ", "definitions": "Energies are electronic ones, in eV, with no zero-point term. A binding energy, a top and a reaction energy count from the surface and the molecule apart, and are negative where they lie lower. A reaction's top is its highest saddle, or what stands in for one, and its products may lie higher still. Its barrier is that top above the whole molecule's bound state, as it's given. No barrier was searched between that state and the gas or a path's start, so the desorption barrier is taken as the binding's size. A reaction's values are those of the site where its path was followed, and its product may lie lower at another. A table of the fastest reaction's rates takes each method's own fastest at each temperature. But on a layer each reaction's way in from the gas was followed too, and gives the top where it's the harder step. A layer's loss counts from the intact layer, with any co-reactant apart. It's that of one of the better-held molecules, so a weaker one may go sooner, and the last ones later. A method that has no value for it is given r²SCAN+rVV10's in the fates. Those and the uptakes are a freshly dosed layer's, before any co-reactant. A star marks what is bound to the surface, and ·H a molecule or ligand that has taken up a hydrogen.", "rates": {"about": "Rates are by transition-state theory, from each named method's energies on r²SCAN+rVV10's structures, with a value for each temperature. The spread is the range of the methods' logarithms. rev-vdW-DF2 and optB88-vdW are close kin, so their agreement shows little. Gases are ideal, with their translation, rigid rotation, symmetry number and spin. Calculated vibrations are r²SCAN+rVV10's harmonic ones, of the whole molecule and of the surface's light atoms that it engages. A small imaginary one counts as real, and any under 50 cm⁻¹ is raised to that. Vibrations from the clean face are r²SCAN+rVV10's harmonic ones for the same sort of state without the inhibitor, so they leave out any entropy that crowding takes. Estimated vibrations come from a rule of ours, which turns a gas's rigid motions into soft vibrations and is fitted to calculated ones, so their prefactors are only typical ones. On 919 calculated states, most of them outside that fit, it misses the free energy's thermal part by 12% on average (about 13-fold in a rate at 280 °C), and by far more with bulky ligands, so it's shifted to match a like calculated state where there is one. For a bulky precursor that is bonded or reacting on an insulator's layer, that shift instead comes from fits of ours to how tightly its structure is held, made on about 4,000 calculated states. With each face left out in turn, they miss those states' thermal part by 5% on average (about threefold in a rate at 250 °C). They're less sure in the most crowded states, and at a top that is no saddle. On a conductor's layer the same fits are used, and are less sure, since they were made on insulators. They're corrected there by half of their mean miss on the clean face, for that precursor or else for others. Every site is taken to cover 0.2 nm², to match the calculated one, to ignore its neighbours and to trap each molecule that strikes it while it's empty. Desorption follows from that by detailed balance. “At once” marks a constant over kT/h, about 10¹³ s⁻¹, where this theory fails and no spread is given. A reaction's rate is how fast an unreacted site is converted for good, if that were its only reaction. A product can fall back until its by-product leaves, or until a further step uses it up, which is assumed to take a second. Only the time that a site spends unreacted is counted, so a rate can exceed that step's. A layer's group that leaves as a molecule counts as lost only once it's in the gas. An H atom that splits off an arriving molecule on a metal is assumed not to return. The rate includes the wait for a molecule, so it can't exceed the collisions, and methods that all reach that limit may still differ on the barrier. Tunnelling, other conformers and a weakly bound molecule's free gliding are left out, so the spread isn't the whole error. These are single steps on an ideal face, and not rates of growth.", "celsius": [150, 250, 350], "pressures_Pa": {"precursor": 10, "inhibitor": 100, "co-reactant": 100}}, "surfaces": {"Ru(0001)": {"is": "bare Ru(0001)", "work_function_eV": {"r²SCAN+rVV10": 5.15}}, "bare Al₂O₃": {"is": "bare amorphous Al₂O₃", "note": "This is one patch of 1.1 nm² of one glass, whose sites differ from each other and from other patches'.", "slab's_band_edges_from_the_vacuum_eV": {"r²SCAN+rVV10": {"highest_filled": -7.2, "lowest_empty": -2.87}, "HSE06-D3(BJ)": {"highest_filled": -8.03, "lowest_empty": -2.64}}}}, "precursor_on_the_clean_surfaces": {"Ru(0001)": {"cell": "1.01 nm², 64 atoms before the gas, 3×3 k-points and 540 eV", "doubts": ["Some of these results are doubtful; see the notes after them."], "whole_molecule": {"held_by": "10 bonds between its C and the face's Ru, 3 bonds between its Ru and the face's Ru and 1 bond between its O and the face's Ru", "shortest_distances_Å": {"its C to the face's Ru": 2.0, "its Ru to the face's Ru": 2.66, "its O to the face's Ru": 2.19}, "its_most_stretched_bond": "Ru–C, by 61%", "bader_charge_of_the_bound_molecule_e": -1.39, "binding_energy_eV": {"r²SCAN+rVV10": -4.17, "rev-vdW-DF2": -3.54, "optB88-vdW": -3.2, "spread": "0.97 eV (23%)"}, "vibrations": "calculated", "desorption": {"log10_prefactor_per_second_at_250_C": 18.9, "log10_rate_constant_per_second": {"r²SCAN+rVV10": [-32.3, -22.5, -15.8], "rev-vdW-DF2": [-24.7, -16.3, -10.7], "optB88-vdW": [-20.7, -13.1, -8.0], "spread": [11.6, 9.4, 7.8]}}}, "fastest_reaction_by_r²SCAN+rVV10_at_250_C": {"equation": "Ru(tmm)(CO)₃ → C₇H₅O₃Ru* + H*, by C–H scission", "doubts": ["Its top is the highest structure on the lowest way through all that DFT's search calculated, and may be no true saddle.", "Some of these results are doubtful; see the notes after them."], "sort": "scission of one of its C–H bonds", "lengths_at_its_top_Å": {"C–H, parting": 1.57}, "bader_charge_of_the_gas's_atoms_at_its_end_e": -1.74, "barrier_eV": {"r²SCAN+rVV10": 0.26, "rev-vdW-DF2": 0.26, "optB88-vdW": 0.31, "spread": "0.05 eV (19%)"}, "top_eV": {"r²SCAN+rVV10": -3.91, "rev-vdW-DF2": -3.27, "optB88-vdW": -2.89, "spread": "1.02 eV (26%)"}, "reaction_energy_eV": {"r²SCAN+rVV10": -4.55, "rev-vdW-DF2": -3.88, "optB88-vdW": -3.49, "spread": "1.06 eV (23%)"}, "vibrations": "calculated", "log10_prefactor_per_second_at_250_C": 13.1, "notes_on_the_results": {"doubts": ["An approximate top stands in for its transition state, so its rate is rough."]}}, "log10_rate_of_the_fastest_reaction_per_site_per_second": {"r²SCAN+rVV10": [4.2, 4.2, 4.1], "rev-vdW-DF2": [4.2, 4.2, 4.1], "optB88-vdW": [4.2, 4.2, 4.1], "spread": [0.0, 0.0, 0.0]}, "other_reactions": [{"equation": "Ru(tmm)(CO)₃ → Ru(tmm)(CO)₂* + CO*", "doubts": ["Some of these results are doubtful; see the notes after them."], "r²SCAN+rVV10": {"reaction_energy_eV": -4.26}, "notes_on_the_results": {"doubts": ["At 250 °C its product mostly falls back.", "Its top has no imaginary vibration among the atoms that were moved, so it's very flat, or needs more of the face to move.", "Its reaction energy is that of a lower form of the product, to which no way was calculated."]}}], "notes_on_the_results": {"doubts": ["The bound molecule has a bond far longer than in the gas (Ru–C, by 61%), so it's only loosely called whole. Its binding, and the barriers that count from it, are those of a molecule that has already opened or partly come apart."]}}, "bare Al₂O₃": {"cell": "1.11 nm², 99 atoms before the gas, 1×1 k-points and 540 eV", "doubts": ["Some of these results are doubtful; see the notes after them."], "whole_molecule": {"held_by": "1 bond between its C and the face's Al and 1 bond between its Ru and the face's O", "shortest_distances_Å": {"its C to the face's Al": 2.02, "its Ru to the face's O": 2.17}, "its_most_stretched_bond": "Ru–C, by 53%", "bader_charge_of_the_bound_molecule_e": -0.11, "binding_energy_eV": {"r²SCAN+rVV10": -1.39, "rev-vdW-DF2": -1.17, "optB88-vdW": -1.42, "HSE06-D3(BJ)": -1.43, "ωB97M-V": -1.36, "spread": "0.26 eV (19%)"}, "vibrations": "calculated", "desorption": {"log10_prefactor_per_second_at_250_C": 18.1, "log10_rate_constant_per_second": {"r²SCAN+rVV10": [2.7, 5.7, 7.6], "rev-vdW-DF2": [5.3, 7.8, 9.4], "optB88-vdW": [2.3, 5.3, 7.4], "HSE06-D3(BJ)": [2.2, 5.2, 7.3], "ωB97M-V": [3.0, 6.0, 7.9], "spread": [3.1, 2.6, 2.1]}}}, "fastest_reaction_by_r²SCAN+rVV10_at_250_C": {"equation": "Ru(tmm)(CO)₃ → Ru(tmm)(CO)₂* + CO", "sort": "loss of its CO to the gas", "lengths_at_its_top_Å": {"Ru–C, parting": 3.34, "Ru–O, forming": 2.08}, "barrier_eV": {"r²SCAN+rVV10": 1.41, "rev-vdW-DF2": 1.36, "optB88-vdW": 1.3, "HSE06-D3(BJ)": 1.32, "ωB97M-V": 1.19, "spread": "0.22 eV (16%)"}, "top_eV": {"r²SCAN+rVV10": 0.02, "rev-vdW-DF2": 0.2, "optB88-vdW": -0.12, "HSE06-D3(BJ)": -0.11, "ωB97M-V": -0.17, "spread": "0.37 eV"}, "reaction_energy_with_the_by_product_in_the_gas_eV": {"r²SCAN+rVV10": 0.19, "rev-vdW-DF2": 0.33, "optB88-vdW": 0.07, "HSE06-D3(BJ)": 0.04, "ωB97M-V": -0.04, "spread": "0.37 eV (195%)"}, "desorption_barrier_of_the_by_product_eV": {"r²SCAN+rVV10": 0.24, "rev-vdW-DF2": 0.18, "optB88-vdW": 0.24, "HSE06-D3(BJ)": 0.22, "ωB97M-V": 0.17, "spread": "0.07 eV (29%)"}, "vibrations": "calculated", "log10_prefactor_per_second_at_250_C": 14.7}, "log10_rate_of_the_fastest_reaction_per_site_per_second": {"r²SCAN+rVV10": [-2.0, -0.3, -0.1], "rev-vdW-DF2": [-2.5, -1.9, -1.5], "optB88-vdW": [-0.7, 1.1, 1.0], "HSE06-D3(BJ)": [-0.5, 1.0, 1.0], "ωB97M-V": [0.7, 1.6, 1.4], "spread": [3.2, 3.5, 2.9]}, "other_reactions": [{"equation": "Ru(tmm)(CO)₃ → RuC₇H₆O₃*, with new covalent bonds", "r²SCAN+rVV10": {"reaction_energy_eV": -1.21}, "notes_on_the_results": {"doubts": ["At 250 °C its product mostly falls back."]}}], "notes_on_the_results": {"doubts": ["The bound molecule has a bond far longer than in the gas (Ru–C, by 53%), so it's only loosely called whole. Its binding, and the barriers that count from it, are those of a molecule that has already opened or partly come apart."]}}}, "inhibitor_on_the_clean_surfaces": {"Ru(0001)": {"cell": "1.01 nm², 64 atoms before the gas, 3×3 k-points and 510 eV", "whole_molecule": {"held_by": "3 bonds between its C and the face's Ru and 1 bond between its N and the face's Ru", "shortest_distances_Å": {"its C to the face's Ru": 2.15, "its N to the face's Ru": 2.21}, "its_most_stretched_bond": "C–C, by 4%", "bader_charge_of_the_bound_molecule_e": -0.29, "binding_energy_eV": {"r²SCAN+rVV10": -3.48, "rev-vdW-DF2": -3.03, "optB88-vdW": -2.75, "spread": "0.73 eV (21%)"}, "vibrations": "calculated", "desorption": {"log10_prefactor_per_second_at_250_C": 19.0, "log10_rate_constant_per_second": {"r²SCAN+rVV10": [-22.2, -14.3, -8.9], "rev-vdW-DF2": [-16.8, -10.0, -5.3], "optB88-vdW": [-13.5, -7.2, -3.0], "spread": [8.7, 7.1, 5.9]}}}, "fastest_reaction_by_r²SCAN+rVV10_at_250_C": {"equation": "aniline → NHPh* + H*, by N–H scission", "doubts": ["Some of these results are doubtful; see the notes after them."], "sort": "scission of its N–H bond", "lengths_at_its_top_Å": {"N–H, parting": 1.45}, "bader_charge_of_the_gas's_atoms_at_its_end_e": -1.01, "barrier_eV": {"r²SCAN+rVV10": 0.95, "rev-vdW-DF2": 0.91, "optB88-vdW": 0.94, "spread": "0.04 eV (4%)"}, "top_eV": {"r²SCAN+rVV10": -2.53, "rev-vdW-DF2": -2.12, "optB88-vdW": -1.8, "spread": "0.73 eV (29%)"}, "reaction_energy_eV": {"r²SCAN+rVV10": -3.47, "rev-vdW-DF2": -3.03, "optB88-vdW": -2.73, "spread": "0.74 eV (21%)"}, "vibrations": "calculated and estimated", "log10_prefactor_per_second_at_250_C": 13.3, "notes_on_the_results": {"doubts": ["By r²SCAN+rVV10 at 250 °C its H could return within a second, so its rate holds only if that H is carried off.", "Its reaction energy is that of a lower form of the product, to which no way was calculated."]}}, "log10_rate_of_the_fastest_reaction_per_site_per_second": {"r²SCAN+rVV10": [4.1, 5.3, 5.3], "rev-vdW-DF2": [4.6, 5.3, 5.3], "optB88-vdW": [4.2, 5.3, 5.3], "spread": [0.5, 0.0, 0.0]}, "other_reactions": [{"equation": "aniline → C₆H₆N* + H*, by C–H scission", "r²SCAN+rVV10": {"reaction_energy_eV": -3.14}}]}, "bare Al₂O₃": {"cell": "1.11 nm², 99 atoms before the gas, 1×1 k-points and 540 eV", "whole_molecule": {"held_by": "1 bond between its N and the face's Al", "shortest_distances_Å": {"its N to the face's Al": 2.03}, "its_most_stretched_bond": "N–C, by 4%", "bader_charge_of_the_bound_molecule_e": 0.03, "binding_energy_eV": {"r²SCAN+rVV10": -1.79, "rev-vdW-DF2": -1.62, "optB88-vdW": -1.82, "HSE06-D3(BJ)": -1.87, "ωB97M-V": -1.88, "spread": "0.26 eV (15%)"}, "vibrations": "calculated", "desorption": {"log10_prefactor_per_second_at_250_C": 18.0, "log10_rate_constant_per_second": {"r²SCAN+rVV10": [-1.8, 2.0, 4.6], "rev-vdW-DF2": [0.3, 3.7, 6.0], "optB88-vdW": [-2.1, 1.8, 4.4], "HSE06-D3(BJ)": [-2.7, 1.3, 3.9], "ωB97M-V": [-2.8, 1.2, 3.9], "spread": [3.1, 2.5, 2.1]}}}, "fastest_reaction_by_r²SCAN+rVV10_at_250_C": {"equation": "aniline → NHPh* + H*, by N–H scission", "doubts": ["Some of these results are doubtful; see the notes after them."], "sort": "scission of its N–H bond", "lengths_at_its_top_Å": {"N–H, parting": 1.31, "H–O, forming": 1.25, "N–Al, forming": 1.93}, "bader_charge_of_the_gas's_atoms_at_its_end_e": -0.22, "barrier_eV": {"r²SCAN+rVV10": 0.91, "rev-vdW-DF2": 0.85, "optB88-vdW": 0.99, "HSE06-D3(BJ)": 0.95, "ωB97M-V": 1.12, "spread": "0.27 eV (30%)"}, "top_eV": {"r²SCAN+rVV10": -0.89, "rev-vdW-DF2": -0.77, "optB88-vdW": -0.83, "HSE06-D3(BJ)": -0.92, "ωB97M-V": -0.76, "spread": "0.16 eV (18%)"}, "reaction_energy_eV": {"r²SCAN+rVV10": -1.78, "rev-vdW-DF2": -1.56, "optB88-vdW": -1.73, "HSE06-D3(BJ)": -1.88, "ωB97M-V": -1.82, "spread": "0.32 eV (18%)"}, "vibrations": "calculated", "log10_prefactor_per_second_at_250_C": 13.2, "notes_on_the_results": {"doubts": ["By r²SCAN+rVV10 at 250 °C its product mostly falls back, so its rate rests on the assumed further step, and would be higher if that is quicker."]}}, "log10_rate_of_the_fastest_reaction_per_site_per_second": {"r²SCAN+rVV10": [0.8, 0.7, 0.6], "rev-vdW-DF2": [0.2, 0.2, -0.5], "optB88-vdW": [-0.2, -0.1, -0.1], "HSE06-D3(BJ)": [1.0, 0.9, 0.8], "ωB97M-V": [0.2, 0.3, 0.3], "spread": [1.2, 1.0, 1.3]}}}, "inhibitor_layers": {"Ru(0001)": {"form": "a layer of C₆H₆N from aniline, held by N–Ru and C–Ru bonds (aniline → C₆H₆N* + ½ H₂)", "molecules_in_the_cell": 3, "molecules_per_nm2": 1.9, "height_Å": 2.6, "bonds_to_the_face": {"N–Ru": {"for_each_molecule": 1.0, "mean_Å": 2.14}, "C–Ru": {"for_each_molecule": 4.7, "mean_Å": 2.28}}, "share_of_the_face_hidden_from_above": 0.74, "widest_opening_from_above_Å": 3.6, "widest_opening_with_one_missing_Å": 6.8, "energy_of_adding_the_first_eV": {"r²SCAN+rVV10": -2.85, "rev-vdW-DF2": -2.47, "optB88-vdW": -2.26, "spread": "0.59 eV (21%)"}, "loss_by_H₂": {"equation": "C₆H₆N* + H₂ → aniline + H*", "doubts": ["Some of these results are doubtful; see the notes after them."], "top_eV": {"rev-vdW-DF2": -0.07, "optB88-vdW": 0.04}, "note": "In r²SCAN+rVV10 its top is crossed far faster than this, and the rate is set by the escape of what leaves.", "reaction_energy_with_the_by_product_adsorbed_eV": {"rev-vdW-DF2": -0.86, "optB88-vdW": -0.77}, "reaction_energy_with_the_by_product_in_the_gas_eV": {"r²SCAN+rVV10": 1.84, "rev-vdW-DF2": 1.58, "optB88-vdW": 1.45, "spread": "0.39 eV (21%)"}, "vibrations": "calculated", "log10_rate_per_molecule_per_second": {"r²SCAN+rVV10": [-14.5, -9.3, -6.3], "rev-vdW-DF2": [-10.7, -6.8, -4.2], "optB88-vdW": [-9.2, -5.6, -3.2], "spread": [5.3, 3.7, 3.1]}, "notes_on_the_results": {"doubts": ["The layer is crowded, in that its weakest molecule gains 0.5 eV less than a lone one in r²SCAN+rVV10. Any one molecule's loss can relieve that, so a fast loss may only thin the layer."]}}}, "bare Al₂O₃": {"form": "a layer of C₆H₆N and H from aniline, held by N–Al bonds (aniline → C₆H₆N* + H*)", "molecules_in_the_cell": 3, "molecules_per_nm2": 2.7, "height_Å": 5.5, "bonds_to_the_face": {"N–Al": {"for_each_molecule": 1.3, "mean_Å": 1.94}}, "hydrogen_bonds": {"the face's O–H to its N": {"for_each_molecule": 0.3, "mean_Å": 1.8}, "its N–H to the face's O": {"for_each_molecule": 0.3, "mean_Å": 2.03}}, "share_of_the_face_hidden_from_above": 0.68, "widest_opening_from_above_Å": 4.4, "widest_opening_with_one_missing_Å": 6.0, "face's_protons_left_in_the_cell": {"O–H": 3}, "energy_of_adding_the_first_eV": {"r²SCAN+rVV10": -1.95, "rev-vdW-DF2": -1.81, "optB88-vdW": -1.91, "HSE06-D3(BJ)": -1.99, "ωB97M-V": -2.02, "spread": "0.21 eV (11%)"}}}, "precursor_on_a_full_layer": {"Ru(0001)": {"cell": "1.57 nm², with 139 atoms in the slab and its layer, 2×2 k-points and a cutoff of 540 eV", "not_searched": ["No further reaction was searched, since in the learned potential the precursor reacts freely with the face itself."], "whole_molecule": {"held_by": "bonding of its C to the face's Ru, bonding of its Ru to the face's Ru, bonding of its O to the face's Ru and hydrogen bonding of its O to an inhibitor's H", "shortest_distances_Å": {"its C to the face's Ru": 1.94}, "height_of_its_Ru_above_the_undisturbed_layer's_highest_heavy_atom_Å": 0.1, "bader_charge_of_the_bound_molecule_e": -1.5, "binding_energy_eV": {"r²SCAN+rVV10": -3.82, "rev-vdW-DF2": -3.33, "optB88-vdW": -3.19, "spread": "0.63 eV (16%)"}, "vibrations": "estimated", "desorption": {"log10_prefactor_per_second_at_250_C": 20.4, "log10_rate_constant_per_second": {"r²SCAN+rVV10": [-24.7, -16.1, -10.2], "rev-vdW-DF2": [-18.9, -11.3, -6.3], "optB88-vdW": [-17.1, -9.9, -5.1], "spread": [7.6, 6.2, 5.1]}}}, "fastest_reaction_by_r²SCAN+rVV10_at_250_C": {"equation": "Ru(tmm)(CO)₃ → Ru(tmm)(CO)₂* + CO*", "doubts": ["Some of these results are doubtful; see the notes after them."], "sort": "scission of its Ru–CO bond", "lengths_at_its_top_Å": {"Ru–C, parting": 2.75}, "barrier_eV": {"r²SCAN+rVV10": 0.11, "rev-vdW-DF2": 0.12, "optB88-vdW": 0.13, "spread": "0.02 eV (18%)"}, "top_eV": {"r²SCAN+rVV10": -3.72, "rev-vdW-DF2": -3.21, "optB88-vdW": -3.06, "spread": "0.66 eV (18%)"}, "reaction_energy_eV": {"r²SCAN+rVV10": -4.05, "rev-vdW-DF2": -3.57, "optB88-vdW": -3.37, "spread": "0.68 eV (17%)"}, "vibrations": "estimated", "log10_prefactor_per_second_at_250_C": 12.9, "notes_on_the_results": {"doubts": ["By r²SCAN+rVV10 at 250 °C its product mostly falls back, so its rate rests on the assumed further step, and would be higher if that is quicker."]}}, "log10_rate_of_the_fastest_reaction_per_site_per_second": {"r²SCAN+rVV10": [2.9, 2.4, 2.0], "rev-vdW-DF2": [2.9, 2.4, 2.1], "optB88-vdW": [2.3, 1.9, 1.6], "spread": [0.6, 0.5, 0.5]}}, "bare Al₂O₃": {"note": "These take the layer as given, though r²SCAN+rVV10 doesn't show it to stay at 250 or 350 °C.", "cell": "1.11 nm², with 141 atoms in the slab and its layer, 1×1 k-points and a cutoff of 540 eV", "not_searched": ["The layer leaves no site for a reaction in which its C bonds to the face's O."], "whole_molecule": {"held_by": "no bond or hydrogen bond, going by distances", "shortest_distances_Å": {"its H to an inhibitor's H": 1.99}, "height_of_its_Ru_above_the_undisturbed_layer's_highest_heavy_atom_Å": -0.4, "bader_charge_of_the_bound_molecule_e": -0.04, "binding_energy_eV": {"r²SCAN+rVV10": -0.98, "rev-vdW-DF2": -0.87, "optB88-vdW": -1.23, "HSE06-D3(BJ)": -1.08, "ωB97M-V": -1.12, "spread": "0.36 eV (37%)"}, "vibrations": "estimated", "desorption": {"log10_prefactor_per_second_at_250_C": 17.6, "log10_rate_constant_per_second": {"r²SCAN+rVV10": [7.2, 9.2, 10.5], "rev-vdW-DF2": [8.5, 10.3, 11.4], "optB88-vdW": [4.2, 6.8, 8.5], "HSE06-D3(BJ)": [6.0, 8.3, 9.7], "ωB97M-V": [5.6, 7.9, 9.4], "spread": [4.3, 3.5, 2.9]}}}, "fastest_reaction_by_r²SCAN+rVV10_at_250_C": {"equation": "[C₆H₆N]* + Ru(tmm)(CO)₃ → [C₆H₆N]Ru(tmm)(CO)₂* + CO, where the inhibitor's group is in square brackets", "doubts": ["Some of these results are doubtful; see the notes after them."], "sort": "an attack at a lone pair of the inhibitor's N", "lengths_at_its_top_Å": {"Ru–C, parting": 2.78, "Ru–N, forming": 2.89}, "barrier_eV": {"r²SCAN+rVV10": 2.23, "rev-vdW-DF2": 2.2, "optB88-vdW": 2.17, "HSE06-D3(BJ)": 2.28, "ωB97M-V": 2.16, "spread": "0.12 eV (5%)"}, "top_eV": {"r²SCAN+rVV10": 1.25, "rev-vdW-DF2": 1.33, "optB88-vdW": 0.94, "HSE06-D3(BJ)": 1.2, "ωB97M-V": 1.05, "spread": "0.39 eV (31%)"}, "reaction_energy_with_the_by_product_in_the_gas_eV": {"r²SCAN+rVV10": 0.8, "rev-vdW-DF2": 0.89, "optB88-vdW": 0.54, "HSE06-D3(BJ)": 0.62, "ωB97M-V": 0.36, "spread": "0.53 eV (66%)"}, "desorption_barrier_of_the_by_product_eV": {"r²SCAN+rVV10": 0.15, "rev-vdW-DF2": 0.12, "optB88-vdW": 0.19, "HSE06-D3(BJ)": 0.16, "ωB97M-V": 0.2, "spread": "0.08 eV (53%)"}, "vibrations": "estimated", "log10_prefactor_per_second_at_250_C": 12.7, "notes_on_the_results": {"doubts": ["Its saddle wasn't followed down to the reactants and the products."]}}, "log10_rate_of_the_fastest_reaction_per_site_per_second": {"r²SCAN+rVV10": [-16.5, -13.5, -11.5], "rev-vdW-DF2": [-17.5, -14.3, -12.1], "optB88-vdW": [-13.1, -10.6, -9.0], "HSE06-D3(BJ)": [-16.0, -13.1, -11.1], "ωB97M-V": [-14.1, -11.6, -9.8], "spread": [4.4, 3.7, 3.1]}, "other_reactions": [{"equation": "Ru(tmm)(CO)₃ → Ru(tmm)(CO)₂* + CO", "doubts": ["Some of these results are doubtful; see the notes after them."], "r²SCAN+rVV10": {"reaction_energy_with_the_by_product_in_the_gas_eV": 1.48}, "notes_on_the_results": {"doubts": ["Its saddle wasn't followed down to the reactants and the products."]}}]}}, "precursor_on_a_layer_with_one_molecule_missing": {"Ru(0001)": {"cell": "1.57 nm², with 126 atoms in the slab and its layer, 2×2 k-points and a cutoff of 540 eV", "not_searched": ["No further reaction was searched, since in the learned potential the precursor reacts freely with the face itself."], "whole_molecule": {"held_by": "bonding of its C to the face's Ru, bonding of its Ru to the face's Ru and bonding of its O to the face's Ru", "shortest_distances_Å": {"its C to the face's Ru": 1.94}, "height_of_its_Ru_above_the_undisturbed_layer's_highest_heavy_atom_Å": 0.1, "bader_charge_of_the_bound_molecule_e": -1.24, "binding_energy_eV": {"r²SCAN+rVV10": -4.12, "rev-vdW-DF2": -3.48, "optB88-vdW": -3.31, "spread": "0.81 eV (20%)"}, "vibrations": "estimated", "desorption": {"log10_prefactor_per_second_at_250_C": 18.9, "log10_rate_constant_per_second": {"r²SCAN+rVV10": [-30.0, -20.6, -14.3], "rev-vdW-DF2": [-22.3, -14.4, -9.1], "optB88-vdW": [-20.3, -12.8, -7.7], "spread": [9.7, 7.8, 6.6]}}}, "fastest_reaction_by_r²SCAN+rVV10_at_250_C": {"equation": "Ru(tmm)(CO)₃ → Ru(tmm)(CO)₂* + CO*", "doubts": ["Some of these results are doubtful; see the notes after them."], "sort": "scission of its Ru–CO bond", "lengths_at_its_top_Å": {"Ru–C, parting": 2.36}, "barrier_eV": {"r²SCAN+rVV10": 0.18, "rev-vdW-DF2": 0.15, "optB88-vdW": 0.12, "spread": "0.06 eV (33%)"}, "top_eV": {"r²SCAN+rVV10": -3.94, "rev-vdW-DF2": -3.33, "optB88-vdW": -3.19, "spread": "0.75 eV (19%)"}, "reaction_energy_eV": {"r²SCAN+rVV10": -4.14, "rev-vdW-DF2": -3.57, "optB88-vdW": -3.38, "spread": "0.76 eV (18%)"}, "vibrations": "estimated", "log10_prefactor_per_second_at_250_C": 12.9, "notes_on_the_results": {"doubts": ["By r²SCAN+rVV10 at 250 °C its product mostly falls back, so its rate rests on the assumed further step, and would be higher if that is quicker, as when its parts move apart on the metal or one of them desorbs."]}}, "log10_rate_of_the_fastest_reaction_per_site_per_second": {"r²SCAN+rVV10": [0.5, 0.4, 0.4], "rev-vdW-DF2": [1.3, 1.1, 1.0], "optB88-vdW": [1.1, 0.9, 0.8], "spread": [0.8, 0.7, 0.6]}}, "bare Al₂O₃": {"note": "These take the layer as given, though r²SCAN+rVV10 doesn't show it to stay at 250 or 350 °C.", "cell": "1.11 nm², with 127 atoms in the slab and its layer, 1×1 k-points and a cutoff of 540 eV", "not_searched": ["The layer leaves no site for a reaction in which its C bonds to the face's O."], "whole_molecule": {"held_by": "no bond or hydrogen bond, going by distances", "shortest_distances_Å": {"its O to the face's Al": 2.42}, "height_of_its_Ru_above_the_undisturbed_layer's_highest_heavy_atom_Å": -1.2, "bader_charge_of_the_bound_molecule_e": -0.04, "binding_energy_eV": {"r²SCAN+rVV10": -0.98, "rev-vdW-DF2": -0.85, "optB88-vdW": -1.19, "HSE06-D3(BJ)": -1.08, "ωB97M-V": -1.02, "spread": "0.34 eV (35%)"}, "vibrations": "estimated", "desorption": {"log10_prefactor_per_second_at_250_C": 17.6, "log10_rate_constant_per_second": {"r²SCAN+rVV10": [7.2, 9.2, 10.5], "rev-vdW-DF2": [8.7, 10.4, 11.6], "optB88-vdW": [4.7, 7.2, 8.8], "HSE06-D3(BJ)": [6.0, 8.2, 9.7], "ωB97M-V": [6.8, 8.9, 10.2], "spread": [4.0, 3.2, 2.8]}}}, "fastest_reaction_by_r²SCAN+rVV10_at_250_C": {"equation": "Ru(tmm)(CO)₃ → Ru(tmm)(CO)₂* + CO", "doubts": ["Some of these results are doubtful; see the notes after them."], "sort": "loss of its CO to the gas", "lengths_at_its_top_Å": {"Ru–C, parting": 2.74, "Ru–O, forming": 2.72}, "barrier_eV": {"r²SCAN+rVV10": 2.07, "rev-vdW-DF2": 2.13, "optB88-vdW": 2.01, "HSE06-D3(BJ)": 2.1, "ωB97M-V": 1.85, "spread": "0.28 eV (14%)"}, "top_eV": {"r²SCAN+rVV10": 1.09, "rev-vdW-DF2": 1.27, "optB88-vdW": 0.82, "HSE06-D3(BJ)": 1.01, "ωB97M-V": 0.83, "spread": "0.45 eV (41%)"}, "reaction_energy_with_the_by_product_in_the_gas_eV": {"r²SCAN+rVV10": 0.68, "rev-vdW-DF2": 0.88, "optB88-vdW": 0.54, "HSE06-D3(BJ)": 0.57, "ωB97M-V": 0.34, "spread": "0.54 eV (79%)"}, "desorption_barrier_of_the_by_product_eV": "The products lie under 0.1 eV higher apart than where the path ended, which may be a strained state.", "vibrations": "from the clean face and estimated", "log10_prefactor_per_second_at_250_C": 12.7, "notes_on_the_results": {"doubts": ["Its saddle wasn't followed down to the reactants and the products."]}}, "log10_rate_of_the_fastest_reaction_per_site_per_second": {"r²SCAN+rVV10": [-14.6, -12.0, -10.2], "rev-vdW-DF2": [-16.8, -13.8, -11.7], "optB88-vdW": [-11.6, -9.5, -8.1], "HSE06-D3(BJ)": [-13.7, -11.3, -9.6], "ωB97M-V": [-11.5, -9.5, -8.1], "spread": [5.3, 4.3, 3.6]}}}, "comparison": {"about": "These are calculated steps on ideal slabs, and no forecast of whether or where a film grows, even where the methods agree. A rule that we built on such steps called 22 of 50 published cases of selective deposition rightly (44%), where always saying “no selectivity” gets 25. What follows comes from the same states as the rates above. The precursor's uptake is how often an empty site gains it for at least a second. Where the bound molecule stays that long, every collision is assumed to count, less any that a calculated saddle before that state turns back. Otherwise it's the collisions times the chance of its likeliest reaction that leaves its central atom there. It has a range where a product can fall back or carry that atom off, or where the whole molecule, if it ignored its neighbours, would fill most sites but leaves within a second, as the further step that uses that state up takes a second or no time. Where r²SCAN+rVV10 has a by-product leave within that second, its calculated exit is the further step, and gives no range. By our own criterion the inhibitor stays where a lone molecule takes the layer's form within 100 s at 100 Pa, and then can't return to the gas within a second. A form that loses an H to a metal, or an acidic one to a bare metallic nitride's N or a metal's adsorbed O (whose hop to the metal is assumed), stays instead unless it's over 0.2 eV uphill in free energy, with that H adsorbed or gone as H₂ at 0.1 Pa, and always where we lack the H's energy. The layer is then taken to be complete, unless heat removes one of its molecules, or takes one over the top of a scission on a metal (other than a β hydrogen's), within a second, which may only thin it, and the precursor then has no rate. Nor has it where a form that wouldn't last crosses such a top, or loses one of two fragments other than H, sooner than it returns to the gas. Otherwise, where no form stays the surface is taken to be clean, though a few molecules may still break there, and where only another form does, whose layer wasn't calculated, the precursor has no rate. A layer is full by our own cut-off on what a further molecule gains, and a missing molecule's site is as it was before the inhibitor came. Further bonds, cross-links and reactions of a molecule's leftover ligands are left out, and only a few sorts of loss were searched. A form that has given off a by-product is assumed not to return, though on a hydroxylated oxide it might, by taking a neighbouring OH's proton.", "the_inhibitor's_fate": {"Ru(0001)": {"note": "These leave out its decomposition, which has no calculated rate.", "r²SCAN+rVV10": ["stays unless it decomposes", "stays unless it decomposes", "stays unless it decomposes"], "rev-vdW-DF2": ["stays unless it decomposes", "stays unless it decomposes", "stays unless it decomposes"], "optB88-vdW": ["stays unless it decomposes", "stays unless it decomposes", "stays unless it decomposes"]}, "bare Al₂O₃": {"note": "These leave out its decomposition, which has no calculated rate.", "r²SCAN+rVV10": ["stays, but may thin as its last molecule goes back", "has no known fate (its layer's energies and a lone molecule's disagree)", "doesn't stay"], "rev-vdW-DF2": ["has no known fate (its layer's energies and a lone molecule's disagree)", "doesn't stay by the paths that were found", "doesn't stay"], "optB88-vdW": ["stays, but may thin as its last molecule goes back", "doesn't stay by the paths that were found", "doesn't stay"], "HSE06-D3(BJ)": ["stays, but may thin as its last molecule goes back", "has no known fate (its layer's energies and a lone molecule's disagree)", "doesn't stay"], "ωB97M-V": ["stays", "has no known fate (its layer's energies and a lone molecule's disagree)", "doesn't stay"]}}, "log10_of_the_precursor's_uptake_on_Ru(0001)_over_that_on_bare Al₂O₃": {"without the inhibitor": {"r²SCAN+rVV10": ["0.0 to 4.6", "0.3 to 4.4", "0.9 to 4.2"], "rev-vdW-DF2": ["0.7 to 6.7", "1.6 to 6.1", "2.2 to 5.7"], "optB88-vdW": ["0.0 to 3.0", "0.3 to 3.1", "0.9 to 3.1"], "spread": [3.7, 3.0, 2.6]}}, "at_250_C": {"the inhibitor": "By r²SCAN+rVV10, on Ru(0001) the inhibitor stays unless it decomposes, and on bare Al₂O₃ it has no known fate (its layer's energies and a lone molecule's disagree). On Ru(0001) one more molecule would still lower the free energy, by about 0.2 eV, so a real layer may be denser, and may block better. On Ru(0001) no rate is given for the layer's loss by heat. By rev-vdW-DF2 and optB88-vdW, on bare Al₂O₃ it doesn't stay by the paths that were found. The film's own surface is like Ru(0001), so in this model further doses of the inhibitor would fare on the film as they do there.", "without the inhibitor": "By r²SCAN+rVV10, on Ru(0001) the precursor binds by 4.2 eV and stays, and is assumed to be taken up at every collision, which is an upper limit, as any barrier on its way in is left out. On Ru(0001) its bound state already has a bond far longer than in the gas, and so is partly reacted. On bare Al₂O₃ the precursor is taken up by reacting (Ru(tmm)(CO)₃ → Ru(tmm)(CO)₂* + CO), at about 10^0 s⁻¹, or at about 10^4 s⁻¹ if the product of another path (Ru(tmm)(CO)₃ → RuC₇H₆O₃*, with new covalent bonds), which can fall back, is used up at once. Its calculated uptake is left undecided between the two by r²SCAN+rVV10 and optB88-vdW, but at least tenfold faster on Ru(0001) by rev-vdW-DF2. It's over 1 s⁻¹ on both by optB88-vdW."}}, "run_times": {"about": "Measured hours of all the calculations that this pair draws on, most of which other records share. A card is a GPU.", "programs": ["dft", "dft", "PET-MAD-S 1.6.0", "simple-dftd3 1.7"], "r²SCAN+rVV10": {"core_hours": 1116.62}, "rev-vdW-DF2": {"core_hours": 152.32}, "optB88-vdW": {"core_hours": 157.84}, "HSE06-D3(BJ)": {"core_hours": 58.46}, "ωB97M-V": {"core_hours": 170.15, "card_hours": 0.01}, "searches, and other runs": {"core_hours": 465.83, "card_hours": 0.23}}}